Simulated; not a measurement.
{"film": "amorphous In–Ga–Zn oxide (In:Ga:Zn = 2:1:1)", "defect": "one added H", "method": "Plane-wave PAW DFT in VASP 6.6.1, with the potentials In_d, Ga_d_GW, Zn, O and H, at 450 eV, in a periodic amorphous cell of about 72 metal atoms, made self-consistent at the one k-point (¼, ¼, ¼). Each run begins with a rough one in PBEsol, which in a charged cell gives a BRMIX warning, as it starts from neutral atoms. Every run is a single point at a structure that r²SCAN relaxed in our DFT code, in a cell that a learned potential had quenched. A defect's structure is a minimum from a search about one site. It needn't be the lowest there, nor its charge the stable one. The cell has one defect for about 100 O, and a uniform background cancels any charge. Its O are matched to the perfect film's by the least movement, which also names any vacant site, and a distance from the defect is from the nearest of that site and its H. r²SCAN and LAK are meta-GGAs, and HSE06 is a screened hybrid. A quadrupole coupling, as NMR sees it, is C_Q = eQV_zz/h, where V_zz is the largest principal value in size of the electric field gradient at the nucleus, with the atoms at rest and no spin. η is that tensor's asymmetry, from 0 to 1, and near 1 the sign of C_Q means little. Q is 2.85783 for ²H, −25.58 for ¹⁷O, 772 for ¹¹⁵In, 107 for ⁷¹Ga and 122 for ⁶⁷Zn, in mb (Pyykkö, Mol. Phys. 116, 1328, 2018), the last good to 8%. The cores are frozen, so their polarisation is left out. The atoms described are any H, any hydroxyl's O, the nearest metal to any H on metal and, where electrons are trapped, the nearby metal or pair of metals whose spheres gain most s electrons in r²SCAN. Beside an H, those must also match the metals that hold the electrons in our DFT code. If that leaves no O or no metal, the most changed one is added, which is that within 4 Å whose 1s level the defect moves most, up or down. In, Ga and Zn count as bonded to O within 2.65, 2.35 and 2.5 Å, and to H within 2.45, 2.2 and 2.25, and H to O within 1.3.", "film's_making": "The film is modelled by 8 cubic, periodic and stoichiometric cells of 171 atoms, with no surface and no hydrogen of their own. A learned potential cooled each from a melt, at 10 K/ps from 1,900 to 700 K, at no pressure. r²SCAN relaxed the cells to zero pressure, though a cube keeps a shear stress of about 1 GPa, and aged them: it put a vacancy (neutral, and +2) or a proton at each O, or a hydride beside each metal atom, relaxed, undid that and relaxed again, and kept any form that was over 0.04 eV lower with no O–O or metal–metal bond. A wider search can still find lower ones. A sputtered or ALD film isn't made so, and its structure may differ.", "known_errors": "Against PySCF's r²SCAN with all electrons in 11 small molecules, the gradients at In, Ga and Zn were on average 10 to 12% too small with the usual potentials, and 2 to 4% with semicore ones, which free the next s and p shells. With either they were about 4% too small at O, and 3% too large at H. In four cells of amorphous InGaZnO₄, semicore potentials raised In's by 10%, Ga's by 9% and Zn's by 4%. No value here is corrected for that. In five defects' cells with the usual potentials, a cutoff of 600 eV or four k-points moved an element's in r²SCAN by under 1% on average. No larger cell was tried, and no second code has repeated a film.", "lab_check": "Against seven measured couplings of Zn, Ga and O in crystalline oxides and hydroxides, r²SCAN's median miss was 20%, which misses our bar of 15%, LAK's 20% and HSE06's 18%. r²SCAN's were 20 to 26% too small at three Ga, 43% at the one Zn, and up to 17% too large at three O. With semicore potentials, which we tried afterwards, its median miss was 18%. We found none at In or H, or in a film.", "series": "Quadrupole couplings: added H atoms in amorphous In–Ga–Zn oxide (In:Ga:Zn = 2:1:1)", "cell": {"name": "cell 7, site 90", "atoms_with_no_defect": "In36 Ga18 Zn18 O99", "side_Å": 13.11, "film's_density_g/cm³": 6.1}, "charge": "−1", "hydrogen_is": "H on metal", "atoms_within_4_Å_of_the_defect_or_described_below,_by_their_numbers_in_this_cell,_xyz_in_Å": "H 171: 0.00 0.00 0.00; In 30: -0.41 0.02 -1.75; Ga 40: 0.25 -1.11 2.06; O 97: -1.25 -1.91 1.30; In 8: 2.60 0.32 -0.28; O 155: 1.37 1.31 -1.84; O 99: 2.03 -0.97 1.46; O 90: -0.48 0.49 2.76; O 118: -1.13 -2.00 -1.96; O 72: 2.20 2.01 0.85; In 9: 0.55 2.18 2.21; O 129: -2.14 1.02 -2.25; O 75: 2.55 -1.42 -1.48; O 74: -3.23 0.70 0.33; Zn 64: 1.43 3.00 -0.84; Zn 60: -3.07 -0.94 1.26; In 31: -0.75 -3.35 -0.33; O 166: 1.17 -3.46 0.47; O 102: 0.24 -0.45 -3.80; O 103: 0.39 3.79 0.56; O 153: -1.81 2.88 1.86", "about_this_form": ["This form came from a search for H on metal, which usually isn't the lowest at this charge: in r²SCAN a hydroxyl beside a metal–metal bond is often lower.", "The film doesn't go back once this defect is undone, so its changes include a lasting rearrangement."], "nuclei": [{"nucleus": "²H of atom 171", "is": "an H on metal", "neighbours_(and_how_many_O_each_metal_has)": "In at 1.80 Å (4 O); nearest O at 2.62 and 2.65 Å", "C_Q_MHz": {"r²SCAN": 0.052, "LAK": 0.054, "HSE06": 0.053}, "η": {"r²SCAN": 0.1, "LAK": 0.1, "HSE06": 0.09}}, {"nucleus": "¹⁷O of atom 166", "is": "the most changed O within 4 Å", "neighbours_(and_how_many_O_each_metal_has)": "Zn at 1.86 Å (4 O), In at 2.09 Å (5 O), In at 2.11 Å (6 O)", "from_the_defect_Å": 3.68, "in_the_perfect_film": "Zn at 1.89 Å (4 O), In at 2.08 Å (5 O), In at 2.12 Å (5 O)", "moved_from_there_Å": 0.25, "in_the_perfect_film_in_r²SCAN": {"C_Q_MHz": 4.08, "η": 0.6}, "C_Q_MHz": {"r²SCAN": 4.72, "LAK": 4.45, "HSE06": 4.94}, "η": {"r²SCAN": 0.56, "LAK": 0.52, "HSE06": 0.59}}, {"nucleus": "¹¹⁵In of atom 30", "is": "the nearest metal to an H on metal", "neighbours": "O at 2.05, 2.15, 2.20 and 2.20 Å; H at 1.80 Å; nearest metal In at 3.28 Å", "from_the_defect_Å": 1.8, "in_the_perfect_film": "O at 2.06, 2.13, 2.16, 2.17 and 2.23 Å; nearest metal In at 3.22 Å", "moved_from_there_Å": 0.14, "in_the_perfect_film_in_r²SCAN": {"C_Q_MHz": 155, "η": 0.53}, "C_Q_MHz": {"r²SCAN": -233, "LAK": -230, "HSE06": -244}, "η": {"r²SCAN": 0.28, "LAK": 0.27, "HSE06": 0.27}}], "other_atoms_within_4_Å": {"columns": "the atom (and its neighbours), its distance from the defect in Å, C_Q in MHz in the perfect film in r²SCAN, the same here in r²SCAN, LAK and HSE06, and η here in r²SCAN", "rows": ["Ga 40 (4 O) 2.35 18.5 -14.0 -14.2 -14.7 0.24", "O 97 (InGaZn2) 2.62 2.05 -2.58 -2.48 -2.67 0.91", "In 8 (6 O) 2.63 101 229 229 239 0.96", "O 155 (In3Zn) 2.64 -1.77 -2.25 -2.13 -2.31 0.12", "O 99 (In3Ga, was In2Ga) 2.68 -4.65 4.13 3.88 4.33 0.58", "O 90 (InGa2) 2.85 6.50 6.56 6.13 6.79 0.22", "O 118 (In4) 3.02 0.87 -1.13 -1.04 -1.21 0.50", "O 72 (In3Zn) 3.10 2.61 2.86 2.72 3.02 0.75", "In 9 (6 O, was 5 O) 3.16 -169 -144 -143 -153 0.62", "O 129 (In2Ga) 3.27 5.71 5.55 5.11 5.84 0.38", "O 75 (In3) 3.27 -4.35 -4.34 -4.05 -4.59 0.64", "O 74 (GaZn2) 3.32 4.74 5.34 5.00 5.48 0.47", "Zn 64 (4 O) 3.43 22.3 26.7 27.2 27.2 0.51", "Zn 60 (4 O) 3.45 -32.2 -27.4 -27.6 -28.9 0.48", "In 31 (5 O) 3.45 -160 -139 -137 -148 0.48", "O 102 (In4) 3.84 -2.98 -2.77 -2.61 -2.90 0.94", "O 103 (In2GaZn) 3.85 1.19 1.93 1.82 1.95 0.68", "O 153 (In2GaZn, was InGaZn) 3.88 2.92 1.75 1.59 1.77 0.71"]}, "run_times": ["r²SCAN ground state, with core levels and field gradients, in VASP, 2 runs (171 to 172 atoms): 644 to 658 s each on 16 vCPUs (Intel Xeon).", "LAK ground state, with core levels and field gradients, in VASP (172 atoms): 850 s on 16 vCPUs (AMD EPYC).", "HSE06 ground state, with core levels and field gradients, in VASP (172 atoms): 3,288 s on 16 vCPUs (Intel Xeon)."]}